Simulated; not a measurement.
{"series": "Ions by the loss of F from GeF₃₋ₙ(NH2)ₙ, in the gas", "what_changes": "the number of F ligands that NH2 replaces, n", "about": "These values are gathered from the members' own records, and the series may have further members that aren't given here. A pair of members is compared in the methods that have both. The methods disagree on it if two put it in opposite orders, each by more than any stated margin, and it's otherwise too close to tell if one is within that margin. Signs are counted likewise. A percentage is null where the mean size is within the margin. Agreement between methods doesn't show that they're right.", "quantities": [{"quantity": "the threshold at 0 K of dissociative attachment, with the electron on what is lost, in eV", "methods_and_checks": ["A threshold is the least energy that an electron has to bring for the parts at rest, with no barrier or resonance calculated, and a negative one means that the step gives out energy. Single points in PySCF, in a triple-zeta basis with diffuse functions (quadruple zeta for CCSD(T)), on ωB97X-D3(BJ) structures, with a shared spin–orbit shift and, unless the value is vertical, zero-point energy. A member may never have been made. Each ion has the lowest form that any start reached. Other isomers weren't searched for, and may lie lower. Thresholds of attachment aren't checked against measurements."], "members": [{"member": "e⁻ + GeF3 → GeF2 + F⁻", "ωB97M-V": -0.57, "PBE0-D3(BJ)": -0.37, "r²SCAN-D4": -0.23, "B2GP-PLYP-D3(BJ)": -0.5, "CCSD(T)": -0.48}, {"member": "e⁻ + GeF2(NH2) → GeF(NH2) + F⁻", "ωB97M-V": -0.28, "PBE0-D3(BJ)": -0.09, "r²SCAN-D4": 0.03, "B2GP-PLYP-D3(BJ)": -0.24, "CCSD(T)": -0.23}, {"member": "e⁻ + GeF(NH2)2 → Ge(NH2)2 + F⁻", "ωB97M-V": -0.12, "PBE0-D3(BJ)": 0.05, "r²SCAN-D4": 0.15, "B2GP-PLYP-D3(BJ)": -0.09, "CCSD(T)": -0.08}], "agreement": {"margin": 0.05, "all methods": {"on_each_member's_sign": {"agree": 1, "disagree": 1, "too_close_to_tell": 1}, "on_each_pair's_order": {"agree": 3, "disagree": 0}}, "PBE0-D3(BJ) against ωB97M-V": {"on_each_member's_sign": {"agree": 2, "disagree": 0, "too_close_to_tell": 1}, "on_each_pair's_order": {"agree": 3, "disagree": 0}, "mean_difference": 0.187, "mean_absolute_difference_as_percent_of_the_mean_size": 57.7, "mean_absolute_difference_in_changes_between_members_as_percent_of_their_mean_size": 6.7}, "r²SCAN-D4 against ωB97M-V": {"on_each_member's_sign": {"agree": 1, "disagree": 1, "too_close_to_tell": 1}, "on_each_pair's_order": {"agree": 3, "disagree": 0}, "mean_difference": 0.307, "mean_absolute_difference_as_percent_of_the_mean_size": 94.8, "mean_absolute_difference_in_changes_between_members_as_percent_of_their_mean_size": 15.6}, "B2GP-PLYP-D3(BJ) against ωB97M-V": {"on_each_member's_sign": {"agree": 3, "disagree": 0}, "on_each_pair's_order": {"agree": 3, "disagree": 0}, "mean_difference": 0.0467, "mean_absolute_difference_as_percent_of_the_mean_size": 14.4, "mean_absolute_difference_in_changes_between_members_as_percent_of_their_mean_size": 8.9}, "CCSD(T) against ωB97M-V": {"on_each_member's_sign": {"agree": 3, "disagree": 0}, "on_each_pair's_order": {"agree": 3, "disagree": 0}, "mean_difference": 0.06, "mean_absolute_difference_as_percent_of_the_mean_size": 18.6, "mean_absolute_difference_in_changes_between_members_as_percent_of_their_mean_size": 11.1}}}, {"quantity": "the threshold at 0 K of dissociative ionisation, in eV", "methods_and_checks": ["A threshold is the least energy that an electron has to bring for the parts at rest, with no barrier or resonance calculated, and a negative one means that the step gives out energy. Single points in PySCF, in a triple-zeta basis with diffuse functions (quadruple zeta for CCSD(T)), on ωB97X-D3(BJ) structures, with a shared spin–orbit shift and, unless the value is vertical, zero-point energy. A member may never have been made. Each ion has the lowest form that any start reached. Other isomers weren't searched for, and may lie lower. The check that follows covers only the members that are marked as within it. On 16 measured thresholds of dissociative ionisation (of halomethanes, three hydrides and three carbonyls), ωB97M-V is off by a mean of 0.25 eV (2.1%), which passes the limit of 3% that was set beforehand, as do its trends."], "members": [{"member": "e⁻ + GeF3 → GeF2⁺ + F + 2 e⁻", "ωB97M-V": 14.31, "PBE0-D3(BJ)": 14.27, "r²SCAN-D4": 14.42, "B2GP-PLYP-D3(BJ)": 14.36, "CCSD(T)": 14.46}, {"member": "e⁻ + GeF2(NH2) → GeF(NH2)⁺ + F + 2 e⁻", "ωB97M-V": 12.67, "PBE0-D3(BJ)": 12.7, "r²SCAN-D4": 12.9, "B2GP-PLYP-D3(BJ)": 12.76, "CCSD(T)": 12.85}, {"member": "e⁻ + GeF(NH2)2 → Ge(NH2)2⁺ + F + 2 e⁻", "ωB97M-V": 11.9, "PBE0-D3(BJ)": 11.81, "r²SCAN-D4": 11.94, "B2GP-PLYP-D3(BJ)": 11.9, "CCSD(T)": 12.0}], "agreement": {"margin": 0.05, "all methods": {"on_each_member's_sign": {"agree": 3, "disagree": 0}, "on_each_pair's_order": {"agree": 3, "disagree": 0}}, "PBE0-D3(BJ) against ωB97M-V": {"on_each_member's_sign": {"agree": 3, "disagree": 0}, "on_each_pair's_order": {"agree": 3, "disagree": 0}, "mean_difference": -0.0333, "mean_absolute_difference_as_percent_of_the_mean_size": 0.4, "mean_absolute_difference_in_changes_between_members_as_percent_of_their_mean_size": 5.0}, "r²SCAN-D4 against ωB97M-V": {"on_each_member's_sign": {"agree": 3, "disagree": 0}, "on_each_pair's_order": {"agree": 3, "disagree": 0}, "mean_difference": 0.127, "mean_absolute_difference_as_percent_of_the_mean_size": 1.0, "mean_absolute_difference_in_changes_between_members_as_percent_of_their_mean_size": 7.9}, "B2GP-PLYP-D3(BJ) against ωB97M-V": {"on_each_member's_sign": {"agree": 3, "disagree": 0}, "on_each_pair's_order": {"agree": 3, "disagree": 0}, "mean_difference": 0.0467, "mean_absolute_difference_as_percent_of_the_mean_size": 0.4, "mean_absolute_difference_in_changes_between_members_as_percent_of_their_mean_size": 3.7}, "CCSD(T) against ωB97M-V": {"on_each_member's_sign": {"agree": 3, "disagree": 0}, "on_each_pair's_order": {"agree": 3, "disagree": 0}, "mean_difference": 0.143, "mean_absolute_difference_as_percent_of_the_mean_size": 1.1, "mean_absolute_difference_in_changes_between_members_as_percent_of_their_mean_size": 3.3}}}, {"quantity": "the threshold at 0 K of dissociative attachment, with the electron on what remains, in eV", "methods_and_checks": ["A threshold is the least energy that an electron has to bring for the parts at rest, with no barrier or resonance calculated, and a negative one means that the step gives out energy. Single points in PySCF, in a triple-zeta basis with diffuse functions (quadruple zeta for CCSD(T)), on ωB97X-D3(BJ) structures, with a shared spin–orbit shift and, unless the value is vertical, zero-point energy. A member may never have been made. Each ion has the lowest form that any start reached. Other isomers weren't searched for, and may lie lower. Thresholds of attachment aren't checked against measurements."], "members": [{"member": "e⁻ + GeF3 → GeF2⁻ + F", "ωB97M-V": 2.06, "PBE0-D3(BJ)": 2.02, "r²SCAN-D4": 2.19, "B2GP-PLYP-D3(BJ)": 2.13, "CCSD(T)": 2.16}, {"member": "e⁻ + GeF2(NH2) → GeF(NH2)⁻ + F", "ωB97M-V": 2.96, "PBE0-D3(BJ)": 2.94, "r²SCAN-D4": 3.1, "B2GP-PLYP-D3(BJ)": 3.02, "CCSD(T)": 3.01}], "agreement": {"margin": 0.05, "all methods": {"on_each_member's_sign": {"agree": 2, "disagree": 0}, "on_each_pair's_order": {"agree": 1, "disagree": 0}}, "PBE0-D3(BJ) against ωB97M-V": {"on_each_member's_sign": {"agree": 2, "disagree": 0}, "on_each_pair's_order": {"agree": 1, "disagree": 0}, "mean_difference": -0.03, "mean_absolute_difference_as_percent_of_the_mean_size": 1.2, "mean_absolute_difference_in_changes_between_members_as_percent_of_their_mean_size": 2.2}, "r²SCAN-D4 against ωB97M-V": {"on_each_member's_sign": {"agree": 2, "disagree": 0}, "on_each_pair's_order": {"agree": 1, "disagree": 0}, "mean_difference": 0.135, "mean_absolute_difference_as_percent_of_the_mean_size": 5.4, "mean_absolute_difference_in_changes_between_members_as_percent_of_their_mean_size": 1.1}, "B2GP-PLYP-D3(BJ) against ωB97M-V": {"on_each_member's_sign": {"agree": 2, "disagree": 0}, "on_each_pair's_order": {"agree": 1, "disagree": 0}, "mean_difference": 0.065, "mean_absolute_difference_as_percent_of_the_mean_size": 2.6, "mean_absolute_difference_in_changes_between_members_as_percent_of_their_mean_size": 1.1}, "CCSD(T) against ωB97M-V": {"on_each_member's_sign": {"agree": 2, "disagree": 0}, "on_each_pair's_order": {"agree": 1, "disagree": 0}, "mean_difference": 0.075, "mean_absolute_difference_as_percent_of_the_mean_size": 3.0, "mean_absolute_difference_in_changes_between_members_as_percent_of_their_mean_size": 5.6}}}]}